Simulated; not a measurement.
{"property": "adsorption energy", "adsorbate": "CCTBA", "adsorbate_name": "dicobalt hexacarbonyl tert-butylacetylene", "adsorbate_formula": "C12H10Co2O6", "surface": "bare Pd(111)", "series": ["Adsorption of CCTBA on the close-packed faces of bare metals, changing the metal"], "definition": "The energy of the slab with one adsorbate, less those of the relaxed clean slab and the free adsorbate, so that a negative one means binding. It has no zero-point, thermal or spin–orbit term.", "method": "Plane-wave PAW DFT, with a dipole correction and Gaussian smearing of 0.2 eV, extrapolated to none. r²SCAN+rVV10 relaxed the slabs at a cutoff of 570 eV with a shifted 2×2 mesh, and their energies are single points with a shifted 3×3 mesh. rev-vdW-DF2 and vdW-DF2 each relaxed the lowest structure and its references again, with no search of its own (so a looser form may be lower in it) and with the slab scaled to its own lattice, at 510 eV (570 for vdW-DF2). The free adsorbate is in a box, at Γ with 0.01 eV of smearing, relaxed from a conformer that the learned potential OrbMol chose. The DFT code's cutoffs are the middle of a smooth edge, and its single points have its search for lower electronic states. The slab's runs have no spin, though r²SCAN+rVV10 would lower the clean one's free energy at this smearing by 0.71 eV by making it magnetic, which is probably an artefact.", "slab": "The slab was cut from the bulk crystal, with 4 atomic layers. The lowest 2 are held at the bulk's places. Its pattern was then repeated in a wider cell. Its cell has 100 Pd, and one adsorbate on one side, which is 0.61 per nm².", "search": "The learned potential PET-MAD with D3 and another learned potential proposed poses from 240 starts and 64 further moves. DFT took a few steps in 14 trials, and went on to relax 2. The search was for the whole molecule, and didn't look for its reactions, whose products may lie much lower. A further search with PET-MAD, from 80 more starts, let the molecule's ligands slip on its metal, and DFT's trials include its best whole poses. Starts were put in contact, so a barrier may lie between the gas and a structure here.", "known_errors": "Against 16 measured energies of NH₃ and small organic molecules on Cu, Ag, Au and Pt, r²SCAN+rVV10 failed our check. It missed them by 0.22 eV on average (31% of their mean), always binding too strongly, and changes between like cases by 0.22 eV (42%). The other methods' errors in the energies were 11% in rev-vdW-DF2, 34% in vdW-DF2 and 55% in RPBE (4 cases). None of those adsorbates had Co. Against the RPA on its own structures, on Cu, Ru, Mo and TiN, r²SCAN+rVV10 bound molecules more strongly by 0.42 eV on average (44%, in 38 cases), and atoms and radicals by 0.45 eV (12%, in 17). rev-vdW-DF2 did so by 21% and 13%. In 70 random cases, two searches that were at least as thorough as this one differed by over 0.05 eV in five (by up to 1.2 eV, or about 50%), and in a sixth only one of them found a minimum with the molecule whole. So a lower structure is missed in a few per cent or more. In 25 cases, 1.3 to 2 times the area moved the energy by 0.02 eV on average (1%), and 0.19 at most. On ten metallic faces two more held layers moved CO's and O's energies by 0.06 eV on average (2%), and by 0.13 at most.", "notes": ["A ligand has slipped or loosened, so that 7 of the molecule's 10 Co–C bonds are still near a normal length."], "doubts": ["Some of these results are doubtful; see the notes after them."], "adsorption_energy_eV": {"r²SCAN+rVV10": -5.5, "rev-vdW-DF2": -4.59, "vdW-DF2": -2.21}, "agreement": "The 3 functionals agree on the sign. They span 3.29 eV, or 60% of r²SCAN+rVV10's value.", "in_r²SCAN+rVV10": {"geometry": {"about": "A bond here is a distance within 0.4 Å of the sum of two covalent radii, or 0.3 Å with H.", "binding": "5 of its C are each bonded to 1 Pd of the surface; 1 of its C is bonded to 2 Pd of the surface. Within the adsorbate 2 Co–C bonds opened and 1 Co–H bond formed.", "bonds_to_the_surface": {"adsorbate C (which had bonds to 1 Co and 1 O) to surface Pd": {"ang": [1.97, 1.98, 2.0, 2.02], "bond_index_ICOBI": [0.57, 0.57, 0.54, 0.52]}, "adsorbate C (which had bonds to 1 C, 1 H and 2 Co) to surface Pd": {"ang": [2.02], "bond_index_ICOBI": [0.52]}, "adsorbate C (which had bonds to 2 C and 2 Co) to surface Pd": {"ang": [2.03, 2.13], "bond_index_ICOBI": [0.6, 0.48]}}, "height_of_its_lowest_C_over_the_outermost_Pd_ang": 1.68, "its_most_changed_bonds_free_and_adsorbed_ang": {"Co–C": [[1.965, 3.43], [1.966, 3.12], [1.94, 2.152], [1.749, 1.892]], "Co–Co": [[2.445, 2.687]], "C–H": [[1.078, 1.184], [1.091, 1.113], [1.09, 1.097], [1.091, 1.094]]}, "largest_move_in_the_slab_but_for_H_ang": {"Pd": 0.22}, "shortest_distance_to_its_periodic_images_ang": 5.36}, "parts_of_the_energy_eV": {"straining_the_slab": 0.28, "straining_the_adsorbate": 6.54, "between_its_periodic_images_without_the_slab": -0.02, "joining_the_two_in_those_shapes": -12.3}, "rVV10's_term_within_the_whole_eV": -1.57, "bader_charges_e": {"net_on_the_adsorbate's_atoms": -0.36, "at_its_closest_bonds_before_and_after": {"adsorbate C (which had bonds to 1 Co and 1 O)": [1.02, 0.89], "adsorbate C (which had bonds to 1 C, 1 H and 2 Co)": [-0.32, -0.38], "adsorbate C (which had bonds to 2 C and 2 Co)": [-0.28, -0.14], "surface Pd": [-0.03, 0.04]}}, "dipole_of_the_free_adsorbate_debye": 2.81, "work_function_clean_and_covered_eV": [5.32, 5.23], "d_band_centre_of_the_clean_site_from_the_fermi_level_eV": {"Pd": -1.82}, "other_relaxed_structures": [{"binding": "4 of its C are each bonded to 1 Pd of the surface; 1 of its C is bonded to 2 Pd of the surface; 1 of its H is bonded to 1 Pd of the surface; 1 of its Co is bonded to 1 Pd of the surface. Within the adsorbate 1 Co–C bond opened.", "closest_bonds": ["adsorbate C (which had bonds to 1 Co and 1 O) to surface Pd, 1.96 Å", "adsorbate C (which had bonds to 1 C, 1 H and 2 Co) to surface Pd, 1.99 Å"], "energy_from_the_same_zero_eV": -4.77}], "structure": {"about": "In Å, from the slab's nearest atom, with z along the outward normal.", "cell_ang": [[13.755, 0.0, 0.0], [-6.877, 11.912, 0.0], [0.0, 0.0, 31.0]], "adsorbate": ["C -3.05 5.44 3.38", "C -1.61 5.52 2.84", "C -1.29 6.99 2.55", "C -0.63 5.05 3.93", "C -1.51 4.61 1.61", "C -1.33 3.20 1.76", "Co -2.64 1.74 2.09", "C -2.66 1.79 3.81", "O -2.73 1.83 4.95", "C -3.08 -0.09 2.03", "O -3.35 -1.04 2.65", "C -4.37 2.42 1.99", "O -5.29 2.74 2.65", "Co 0.04 1.60 2.17", "C 1.82 2.21 1.95", "O 2.79 2.43 2.58", "C 0.22 1.39 3.88", "O 0.41 1.24 5.00", "C 0.31 -0.23 1.94", "O 0.56 -1.22 2.52", "H -3.14 6.08 4.26", "H -3.31 4.42 3.66", "H -3.76 5.79 2.63", "H -2.04 7.42 1.85", "H -1.38 7.59 3.46", "H -0.28 7.12 2.16", "H -0.90 4.06 4.32", "H 0.40 5.01 3.55", "H -0.65 5.75 4.77", "H -0.39 3.16 2.47"], "nearest_atoms_of_the_slab": ["Pd 0.00 0.00 0.00", "Pd 1.45 2.46 0.02", "Pd -4.17 2.48 0.01", "Pd -2.77 0.01 0.04", "Pd -1.33 2.43 -0.11", "Pd -2.75 4.87 0.03", "Pd -1.38 7.28 -0.13", "Pd -0.03 4.90 0.11", "Pd 1.38 7.23 -0.09", "Pd -4.14 7.23 -0.10", "Pd 1.38 -2.35 -0.11", "Pd 4.17 2.46 -0.10", "Pd -2.75 9.61 -0.12", "Pd 2.78 0.04 -0.11", "Pd -4.14 -2.35 -0.10", "Pd -6.90 2.46 -0.10", "Pd -5.52 0.06 -0.10", "Pd -5.52 4.86 -0.09", "Pd 0.01 9.62 -0.11", "Pd -1.39 -2.38 -0.11", "Pd 2.75 4.86 -0.08"]}}, "as_the_other_functionals_relaxed_it": {"rev-vdW-DF2": {"lattice_longer_by_percent": 0.6, "binding": "5 of its C are each bonded to 1 Pd of the surface; 1 of its C is bonded to 2 Pd of the surface; 1 of its Co is bonded to 1 Pd of the surface. Within the adsorbate 2 Co–C bonds opened and 1 Co–H bond formed.", "bond_from_its_C_to_Pd_ang": 1.99}, "vdW-DF2": {"lattice_longer_by_percent": 5.1, "binding": "5 of its C are each bonded to 1 Pd of the surface; 1 of its C is bonded to 2 Pd of the surface; 1 of its Co is bonded to 1 Pd of the surface. Within the adsorbate 2 Co–C bonds opened and 1 Co–H bond formed.", "bond_from_its_C_to_Pd_ang": 2.07}}, "orbital_levels_from_the_vacuum_eV": {"about": "An empty level within 1.2 eV of the vacuum is left out.", "r²SCAN+rVV10": {"free_adsorbate": {"highest_filled": -6.08, "lowest_empty": -3.33}}}, "notes_on_the_results": {"doubts": ["It counts as whole, but has 2 Co–C bonds stretched by over 18%, and so has gone part of the way to a reaction."]}, "runs_below": "They are those on the slab with its adsorbate, and any that ran out of memory. The references' had like inputs, and are left out with their warnings. The first steps were stopped after six on purpose, which the DFT code can call a failure.", "run_times": ["relaxations with a learned potential, and not DFT (130 atoms): 80 s on one shared H100.", "search for poses with the learned potential PET-MAD-S 1.6.0 and D3, 2 runs (130 atoms): 1,964 to 2,236 s each on 16 vCPUs (AMD EPYC).", "run in the DFT code that needed more memory, 6 runs: 176 to 464 s each on 8 vCPUs (AMD EPYC, Intel Xeon).", "r²SCAN+rVV10 first steps from several poses in the DFT code, 4 runs (130 atoms): 1,210 to 2,825 s each on 16 vCPUs (Intel Xeon).", "r²SCAN+rVV10 relaxation, 2 runs (130 atoms): 353 to 1,801 s each on 16 vCPUs (AMD EPYC, Intel Xeon).", "r²SCAN+rVV10 single point, 2 runs (130 atoms): 666 to 1,001 s each on 32 vCPUs (AMD EPYC, Intel Xeon).", "rev-vdW-DF2 relaxation (130 atoms): 1,622 s on 8 vCPUs (Intel Xeon).", "rev-vdW-DF2 single point (130 atoms): 98 s on 32 vCPUs (AMD EPYC).", "vdW-DF2 relaxation (130 atoms): 600 s on 16 vCPUs (AMD EPYC).", "vdW-DF2 single point (130 atoms): 130 s on 32 vCPUs (AMD EPYC)."]}